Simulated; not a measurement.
{"formula": "PtCrTe4", "space_group": "P2/m", "property": "electric field gradients and quadrupole couplings", "method": {"name": "r²SCAN+rVV10", "program": "dft", "known_error": "These runs use the DFT code's usual PAW data, as the ground state did."}, "notes": ["The gradients are for atoms at rest. Vzz is the tensor's principal value of largest size. A coupling is the size of eQVzz/h, for the isotope's tabulated quadrupole moment Q (Stone, IAEA, INDC(NDS)-0833, 2021). A site's number counts its element's sites in the structure's order.", "Spin–orbit coupling is left out, which can move the gradients at and beside Pt and Te. In our tests it moved some heavy elements' by next to nothing, and Bi's in Bi₂Se₃ by over half.", "We haven't compared a gradient at Pt with measurement, so the known error doesn't cover it.", "The gradients are those of the magnetic state, whose order, uneven filling of the orbitals or slight distortion can give a site a gradient or an asymmetry that the structure's symmetry forbids. Where it makes a site's atoms differ, the largest is given. An NQR line leaves out the hyperfine field of that order, which would split it.", "The remaining notes are on the crystal's structure and ground state.", "r²SCAN+rVV10 can give a metal moments that are too large, or that the real one lacks, and can choose the wrong order."], "caution": "Some of these results are doubtful; see the notes after them.", "structure": {"cell": {"a": 5.598, "b": 4.005, "c": 6.867, "beta": 90.63}, "sites": [["Pt", "1a", 0, 0, 0], ["Cr", "1f", 0, 0.5, 0.5], ["Te", "2m", 0.2594, 0, 0.6679], ["Te", "2n", 0.2495, 0.5, 0.1653]], "relaxed_in": "r²SCAN+rVV10", "starting_structure": "a calculated one from the Alexandria database"}, "values": {"sites": {"Pt": {"Vzz_1e21_V_per_m2": -6.3, "asymmetry": 0.55, "Vzz_axis": "along b"}, "Cr": {"Vzz_1e21_V_per_m2": 1.35, "asymmetry": 0.43, "isotope": "53Cr", "quadrupole_coupling_size_MHz": 4.89, "highest_NQR_line_MHz": 2.52}, "Te1": {"Vzz_1e21_V_per_m2": 31.6, "asymmetry": 0.33}, "Te2": {"Vzz_1e21_V_per_m2": -31.2, "asymmetry": 0.14}}}, "ground_state": {"method": "r²SCAN+rVV10", "program": "dft", "energy_above_hull_meV_per_atom": 10, "magnetic_order": "antiferromagnetic"}, "notes_on_the_results": {"notes": ["By Löwdin's projections in the DFT code, Pt's d orbitals hold 8.91 electrons, and dxy + dx²−y² − (dxz + dyz)/2 − dz² is +0.02, with z along the axis of Vzz. These counts move charge from anions to cations, so they compare only between sites with like neighbours, and to about 0.03 electron. A positive imbalance makes Vzz more positive, but uneven p orbitals, which aren't counted, often outweigh it.", "The gradient at Pt is what is left of large parts that cancel.", "At Cr, Te1 and Te2, a coarser mesh of k-points may change the gradient by up to a quarter, or by 0.04 × 10²¹ V/m² where it is small.", "The remaining notes are on the crystal's structure and ground state.", "Spin–orbit coupling takes the ground state's density of states at the Fermi level from 0.32 to 0.25 per eV per atom."]}, "run_times": {"this_property": ["r²SCAN+rVV10 single point with electric field gradients (12 atoms, 616 k-points, spin-polarised): 3.1 min on 16 vCPUs (Intel Xeon).", "r²SCAN+rVV10 single point with electric field gradients on a coarser k-mesh as a check (12 atoms, 294 k-points, spin-polarised): 98 s on 16 vCPUs (Intel Xeon).", "r²SCAN+rVV10 single point (12 atoms, 294 k-points, spin-polarised): 66 s on 16 vCPUs (AMD EPYC).", "Together these used 94 vCPU-minutes."]}}